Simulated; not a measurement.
{"series": "The ions of LuX2, in the gas", "what_changes": "the ligand X", "about": "These values are gathered from the members' own records, and the series may have further members that aren't given here. A pair of members is compared in the methods that have both. The methods disagree on it if two put it in opposite orders, each by more than any stated margin, and it's otherwise too close to tell if one is within that margin. Signs are counted likewise. A percentage is null where the mean size is within the margin. Agreement between methods doesn't show that they're right.", "quantities": [{"quantity": "the vertical ionisation energy, in eV", "methods_and_checks": ["Single points in PySCF, in a triple-zeta basis with diffuse functions (quadruple zeta for CCSD(T)), on ωB97X-D3(BJ) structures, with a shared spin–orbit shift and, unless the value is vertical, zero-point energy. A member may never have been made. The check that follows covers only the members that are marked as within it. On 24 measured vertical ionisation energies of transition metals' compounds (d⁰ and d¹⁰ halides and oxides, metallocenes and two carbonyls), ωB97M-V is off by a mean of 0.22 eV (2.3%), which passes the limit of 5% that was set beforehand, as do its trends."], "members": [{"member": "LuH2 (X = H)", "ωB97M-V": 6.46, "PBE0-D3(BJ)": 6.57, "r²SCAN-D4": 6.62, "B2GP-PLYP-D3(BJ)": 6.47, "CCSD(T)": 6.41}, {"member": "LuMe2 (X = Me)", "ωB97M-V": 5.99, "PBE0-D3(BJ)": 6.05, "r²SCAN-D4": 6.09, "B2GP-PLYP-D3(BJ)": 6.0, "CCSD(T)": 5.98}, {"member": "LuF2 (X = F)", "ωB97M-V": 7.02, "PBE0-D3(BJ)": 7.15, "r²SCAN-D4": 7.12, "B2GP-PLYP-D3(BJ)": 7.08, "CCSD(T)": 6.97}, {"member": "LuCl2 (X = Cl)", "ωB97M-V": 7.07, "PBE0-D3(BJ)": 7.16, "r²SCAN-D4": 7.15, "B2GP-PLYP-D3(BJ)": 7.12, "CCSD(T)": 7.02}, {"member": "LuBr2 (X = Br)", "ωB97M-V": 7.01, "PBE0-D3(BJ)": 7.07, "r²SCAN-D4": 7.06, "B2GP-PLYP-D3(BJ)": 7.03, "CCSD(T)": 6.96}, {"member": "LuI2 (X = I)", "ωB97M-V": 6.88, "PBE0-D3(BJ)": 6.89, "r²SCAN-D4": 6.87, "B2GP-PLYP-D3(BJ)": 6.84, "CCSD(T)": 6.78}, {"member": "Lu(OH)2 (X = OH, hydroxo)", "ωB97M-V": 6.09, "PBE0-D3(BJ)": 6.21, "r²SCAN-D4": 6.2, "B2GP-PLYP-D3(BJ)": 6.15, "CCSD(T)": 6.08}], "agreement": {"margin": 0.05, "all methods": {"on_each_member's_sign": {"agree": 7, "disagree": 0}, "on_each_pair's_order": {"agree": 19, "disagree": 0, "too_close_to_tell": 2}}, "PBE0-D3(BJ) against ωB97M-V": {"on_each_member's_sign": {"agree": 7, "disagree": 0}, "on_each_pair's_order": {"agree": 19, "disagree": 0, "too_close_to_tell": 2}, "mean_difference": 0.0829, "mean_absolute_difference_as_percent_of_the_mean_size": 1.2, "mean_absolute_difference_in_changes_between_members_as_percent_of_their_mean_size": 9.4}, "r²SCAN-D4 against ωB97M-V": {"on_each_member's_sign": {"agree": 7, "disagree": 0}, "on_each_pair's_order": {"agree": 19, "disagree": 0, "too_close_to_tell": 2}, "mean_difference": 0.0843, "mean_absolute_difference_as_percent_of_the_mean_size": 1.3, "mean_absolute_difference_in_changes_between_members_as_percent_of_their_mean_size": 11.5}, "B2GP-PLYP-D3(BJ) against ωB97M-V": {"on_each_member's_sign": {"agree": 7, "disagree": 0}, "on_each_pair's_order": {"agree": 19, "disagree": 0, "too_close_to_tell": 2}, "mean_difference": 0.0243, "mean_absolute_difference_as_percent_of_the_mean_size": 0.5, "mean_absolute_difference_in_changes_between_members_as_percent_of_their_mean_size": 7.8}, "CCSD(T) against ωB97M-V": {"on_each_member's_sign": {"agree": 7, "disagree": 0}, "on_each_pair's_order": {"agree": 19, "disagree": 0, "too_close_to_tell": 2}, "mean_difference": -0.0457, "mean_absolute_difference_as_percent_of_the_mean_size": 0.7, "mean_absolute_difference_in_changes_between_members_as_percent_of_their_mean_size": 6.2}}}, {"quantity": "the adiabatic ionisation energy, in eV", "methods_and_checks": ["Single points in PySCF, in a triple-zeta basis with diffuse functions (quadruple zeta for CCSD(T)), on ωB97X-D3(BJ) structures, with a shared spin–orbit shift and, unless the value is vertical, zero-point energy. A member may never have been made. Each ion has the lowest form that any start reached. Other isomers weren't searched for, and may lie lower. The check that follows covers only the members that are marked as within it. On 23 measured adiabatic ionisation energies of transition metals' compounds (small oxides, carbonyls, Cp compounds and three monofluorides), ωB97M-V is off by a mean of 0.22 eV (2.9%), which passes the limit of 5% that was set beforehand, as do its trends."], "members": [{"member": "LuH2 (X = H)", "ωB97M-V": 6.39, "PBE0-D3(BJ)": 6.48, "r²SCAN-D4": 6.51, "B2GP-PLYP-D3(BJ)": 6.4, "CCSD(T)": 6.38}, {"member": "LuMe2 (X = Me)", "ωB97M-V": 5.92, "PBE0-D3(BJ)": 5.96, "r²SCAN-D4": 5.96, "B2GP-PLYP-D3(BJ)": 5.94, "CCSD(T)": 5.96}, {"member": "LuF2 (X = F)", "ωB97M-V": 6.94, "PBE0-D3(BJ)": 7.04, "r²SCAN-D4": 6.99, "B2GP-PLYP-D3(BJ)": 7.02, "CCSD(T)": 6.94}, {"member": "LuCl2 (X = Cl)", "ωB97M-V": 6.95, "PBE0-D3(BJ)": 7.0, "r²SCAN-D4": 6.96, "B2GP-PLYP-D3(BJ)": 7.01, "CCSD(T)": 6.96}, {"member": "LuBr2 (X = Br)", "ωB97M-V": 6.89, "PBE0-D3(BJ)": 6.91, "r²SCAN-D4": 6.88, "B2GP-PLYP-D3(BJ)": 6.92, "CCSD(T)": 6.91}, {"member": "LuI2 (X = I)", "ωB97M-V": 6.8, "PBE0-D3(BJ)": 6.78, "r²SCAN-D4": 6.74, "B2GP-PLYP-D3(BJ)": 6.77, "CCSD(T)": 6.77}, {"member": "Lu(OH)2 (X = OH, hydroxo)", "ωB97M-V": 6.03, "PBE0-D3(BJ)": 6.11, "r²SCAN-D4": 6.09, "B2GP-PLYP-D3(BJ)": 6.11, "CCSD(T)": 6.07}], "agreement": {"margin": 0.05, "all methods": {"on_each_member's_sign": {"agree": 7, "disagree": 0}, "on_each_pair's_order": {"agree": 18, "disagree": 0, "too_close_to_tell": 3}}, "PBE0-D3(BJ) against ωB97M-V": {"on_each_member's_sign": {"agree": 7, "disagree": 0}, "on_each_pair's_order": {"agree": 19, "disagree": 0, "too_close_to_tell": 2}, "mean_difference": 0.0514, "mean_absolute_difference_as_percent_of_the_mean_size": 0.9, "mean_absolute_difference_in_changes_between_members_as_percent_of_their_mean_size": 10.0}, "r²SCAN-D4 against ωB97M-V": {"on_each_member's_sign": {"agree": 7, "disagree": 0}, "on_each_pair's_order": {"agree": 19, "disagree": 0, "too_close_to_tell": 2}, "mean_difference": 0.03, "mean_absolute_difference_as_percent_of_the_mean_size": 0.8, "mean_absolute_difference_in_changes_between_members_as_percent_of_their_mean_size": 13.3}, "B2GP-PLYP-D3(BJ) against ωB97M-V": {"on_each_member's_sign": {"agree": 7, "disagree": 0}, "on_each_pair's_order": {"agree": 19, "disagree": 0, "too_close_to_tell": 2}, "mean_difference": 0.0357, "mean_absolute_difference_as_percent_of_the_mean_size": 0.7, "mean_absolute_difference_in_changes_between_members_as_percent_of_their_mean_size": 9.4}, "CCSD(T) against ωB97M-V": {"on_each_member's_sign": {"agree": 7, "disagree": 0}, "on_each_pair's_order": {"agree": 18, "disagree": 0, "too_close_to_tell": 3}, "mean_difference": 0.01, "mean_absolute_difference_as_percent_of_the_mean_size": 0.3, "mean_absolute_difference_in_changes_between_members_as_percent_of_their_mean_size": 6.1}}}, {"quantity": "the adiabatic electron affinity, in eV", "methods_and_checks": ["Single points in PySCF, in a triple-zeta basis with diffuse functions (quadruple zeta for CCSD(T)), on ωB97X-D3(BJ) structures, with a shared spin–orbit shift and, unless the value is vertical, zero-point energy. A member may never have been made. Each ion has the lowest form that any start reached. Other isomers weren't searched for, and may lie lower. The check that follows covers only the members that are marked as within it. On 36 measured adiabatic electron affinities of transition metals' compounds (mostly oxides and carbonyls, with only two halides), ωB97M-V is off by a mean of 0.20 eV (9.8%), which passes the limit of 12% that was set beforehand, as do its trends."], "members": [{"member": "LuH2 (X = H)", "ωB97M-V": 0.92, "PBE0-D3(BJ)": 0.85, "r²SCAN-D4": 0.81, "B2GP-PLYP-D3(BJ)": 0.84, "CCSD(T)": 1.15}, {"member": "LuMe2 (X = Me)", "ωB97M-V": 0.97, "PBE0-D3(BJ)": 0.87, "r²SCAN-D4": 0.8, "B2GP-PLYP-D3(BJ)": 0.94, "CCSD(T)": 1.18}, {"member": "LuF2 (X = F)", "ωB97M-V": 1.46, "PBE0-D3(BJ)": 1.32, "r²SCAN-D4": 1.22, "B2GP-PLYP-D3(BJ)": 1.36, "CCSD(T)": 1.53}, {"member": "LuCl2 (X = Cl)", "ωB97M-V": 1.83, "PBE0-D3(BJ)": 1.62, "r²SCAN-D4": 1.46, "B2GP-PLYP-D3(BJ)": 1.72, "CCSD(T)": 1.82}, {"member": "LuBr2 (X = Br)", "ωB97M-V": 1.93, "PBE0-D3(BJ)": 1.71, "r²SCAN-D4": 1.56, "B2GP-PLYP-D3(BJ)": 1.81, "CCSD(T)": 1.92}, {"member": "LuI2 (X = I)", "ωB97M-V": 2.02, "PBE0-D3(BJ)": 1.8, "r²SCAN-D4": 1.66, "B2GP-PLYP-D3(BJ)": 1.88, "CCSD(T)": 2.01}, {"member": "Lu(OH)2 (X = OH, hydroxo)", "ωB97M-V": 0.94, "PBE0-D3(BJ)": 0.82, "r²SCAN-D4": 0.73, "B2GP-PLYP-D3(BJ)": 0.87, "CCSD(T)": 1.05}], "agreement": {"margin": 0.05, "all methods": {"on_each_member's_sign": {"agree": 7, "disagree": 0}, "on_each_pair's_order": {"agree": 18, "disagree": 0, "too_close_to_tell": 3}}, "PBE0-D3(BJ) against ωB97M-V": {"on_each_member's_sign": {"agree": 7, "disagree": 0}, "on_each_pair's_order": {"agree": 18, "disagree": 0, "too_close_to_tell": 3}, "mean_difference": -0.154, "mean_absolute_difference_as_percent_of_the_mean_size": 10.7, "mean_absolute_difference_in_changes_between_members_as_percent_of_their_mean_size": 12.7}, "r²SCAN-D4 against ωB97M-V": {"on_each_member's_sign": {"agree": 7, "disagree": 0}, "on_each_pair's_order": {"agree": 18, "disagree": 0, "too_close_to_tell": 3}, "mean_difference": -0.261, "mean_absolute_difference_as_percent_of_the_mean_size": 18.2, "mean_absolute_difference_in_changes_between_members_as_percent_of_their_mean_size": 21.7}, "B2GP-PLYP-D3(BJ) against ωB97M-V": {"on_each_member's_sign": {"agree": 7, "disagree": 0}, "on_each_pair's_order": {"agree": 18, "disagree": 0, "too_close_to_tell": 3}, "mean_difference": -0.0929, "mean_absolute_difference_as_percent_of_the_mean_size": 6.5, "mean_absolute_difference_in_changes_between_members_as_percent_of_their_mean_size": 7.5}, "CCSD(T) against ωB97M-V": {"on_each_member's_sign": {"agree": 7, "disagree": 0}, "on_each_pair's_order": {"agree": 18, "disagree": 0, "too_close_to_tell": 3}, "mean_difference": 0.0843, "mean_absolute_difference_as_percent_of_the_mean_size": 6.5, "mean_absolute_difference_in_changes_between_members_as_percent_of_their_mean_size": 20.8}}}, {"quantity": "the peak of the total cross section for ionisation by electrons, in Å²", "methods_and_checks": ["The binary-encounter-Bethe (BEB) model, on PySCF's Hartree–Fock orbitals with its threshold moved to DFT's ionisation energy, or on G₀W₀'s levels from ωB97X-D3(BJ). Both have core potentials beyond Ne. On 1 measured peak cross section of a transition metal's compound, BEB on Hartree–Fock's levels is off by 0.30 Å² (2.0%), but that is too few to judge."], "members": [{"member": "LuH2 (X = H)", "BEB on Hartree–Fock's levels": 6.11, "BEB on G₀W₀'s levels": 6.46}, {"member": "LuMe2 (X = Me)", "BEB on Hartree–Fock's levels": 10.9, "BEB on G₀W₀'s levels": 12.5}, {"member": "LuF2 (X = F)", "BEB on Hartree–Fock's levels": 5.91, "BEB on G₀W₀'s levels": 6.88}, {"member": "LuCl2 (X = Cl)", "BEB on Hartree–Fock's levels": 10.5, "BEB on G₀W₀'s levels": 11.6}, {"member": "LuBr2 (X = Br)", "BEB on Hartree–Fock's levels": 12.2, "BEB on G₀W₀'s levels": 13.4}, {"member": "LuI2 (X = I)", "BEB on Hartree–Fock's levels": 14.8, "BEB on G₀W₀'s levels": 16.0}, {"member": "Lu(OH)2 (X = OH, hydroxo)", "BEB on Hartree–Fock's levels": 8.04, "BEB on G₀W₀'s levels": 8.74}], "agreement": {"BEB on G₀W₀'s levels against BEB on Hartree–Fock's levels": {"on_each_member's_sign": {"agree": 7, "disagree": 0}, "on_each_pair's_order": {"agree": 20, "disagree": 1}, "mean_difference": 1.02, "mean_absolute_difference_as_percent_of_the_mean_size": 10.4, "mean_absolute_difference_in_changes_between_members_as_percent_of_their_mean_size": 11.9}}}, {"quantity": "the mean static electronic polarisability, in Å³", "methods_and_checks": ["ωB97M-V without its VV10 term, in PySCF, with all electrons in x2c-TZVPPall and diffuse functions. The polarisability is the electronic part alone, from the dipole in small static fields. The check that follows covers only the members that are marked as within it. On 16 measured polarisabilities (of hydrides, halides, three metallocenes and OsO4), ωB97M-V is off by a mean of 0.31 Å³ (3.6%), which passes the limit of 6% that was set beforehand, as do its trends."], "members": [{"member": "LuH2 (X = H)", "ωB97M-V": 12.6}, {"member": "LuMe2 (X = Me)", "ωB97M-V": 17.5}, {"member": "LuF2 (X = F)", "ωB97M-V": 11.2}, {"member": "LuCl2 (X = Cl)", "ωB97M-V": 14.2}, {"member": "LuBr2 (X = Br)", "ωB97M-V": 16.2}, {"member": "LuI2 (X = I)", "ωB97M-V": 19.8}, {"member": "Lu(OH)2 (X = OH, hydroxo)", "ωB97M-V": 13.8}]}]}